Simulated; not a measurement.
{"formula": "MgMn2O4", "space_group": "Imma", "property": "effective masses", "method": {"name": "r²SCAN+U without spin–orbit coupling or phonons, as the bare bands' conductivity masses, averaged over each edge's carriers at 300 K", "program": "The DFT code and BoltzTraP2 26.3.1", "known_error": "We have no test on magnets, whose masses depend strongly on the functional and the U."}, "notes": ["A carrier's mass is the harmonic mean over directions.", "The distance to the next band is the least at one k-point, among the states within 0.1 eV of the edge.", "The moments are held in their order, which a real crystal may have lost at 300 K. Another order, even of nearly the same energy, can halve or double a heavy mass.", "These masses can depend strongly on the U, and with the same U two codes differed by a quarter in one of our tests. Real carriers in such a crystal may hop as small polarons, which are left out.", "The remaining notes are on the crystal's structure and ground state.", "In our tests on oxides, the gap in r²SCAN with a U missed measured ones by 0.5 eV on average, and was about as often too wide as too narrow.", "r²SCAN+U can choose the wrong magnetic order, or give one to a crystal that really has none."], "caution": "Some of these results are doubtful; see the notes after them.", "structure": {"cell": {"a": 5.894, "b": 5.953, "c": 8.483}, "sites": [["Mg", "4a", 0, 0, 0], ["Mn", "4c", 0.25, 0.25, 0.25], ["Mn", "4e", 0, 0.25, 0.613], ["O", "8h", 0, 0.0331, 0.247], ["O", "8i", 0.2324, 0.25, 0.0286]], "relaxed_in": "r²SCAN+U (U = 1.7 eV on Mn)", "starting_structure": "a calculated one from the Alexandria database"}, "values": {"electron_mass_mₑ": 1.5, "electron_masses_by_direction_mₑ": {"along b": 1.0, "along a": 1.4, "along c": 3.2}, "electron_density_of_states_mass_mₑ": 2.3, "effective_density_of_conduction_states_at_300_K_per_cm3": 8.7e+19, "distance_to_the_next_conduction_band_of_its_spin_eV": 0.0, "hole_mass_mₑ": 1.2, "hole_masses_by_direction_mₑ": {"along a": 0.74, "along c": 1.1, "along b": 4.1}, "hole_density_of_states_mass_mₑ": 1.4, "effective_density_of_valence_states_at_300_K_per_cm3": 4.1e+19, "distance_to_the_next_valence_band_of_its_spin_eV": 0.39}, "ground_state": {"method": "r²SCAN+U", "program": "dft", "energy_above_hull_meV_per_atom": 28, "magnetic_order": "antiferromagnetic"}, "notes_on_the_results": {"notes": ["The gap of these bands, 0.72 eV, is well under HSE06's, 1.56, but HSE06 can overstate the gaps of such compounds, so either may be the nearer.", "The magnetic cell is twice as large as the crystal's primitive cell. That folds the bands, so the next band can be the same one, brought from another wavevector.", "The remaining notes are on the crystal's structure and ground state.", "The crystal lies 28 meV per atom above another structure of this formula, a measured one (COD 1528844) in space group I4_1/amd."]}, "run_times": {"this_property": ["r²SCAN+U single point with band energies, 7 runs (28 atoms, 150 k-points, spin-polarised): from 22 s (bands at 45 k-points) to 77 s (bands at 320 k-points) on 16 vCPUs, summing to 6.0 min.", "BoltzTraP2, band interpolation and Boltzmann transport (28 atoms, 8 bands, 680 irreducible k-points): 27 s on 4 vCPUs (AMD EPYC).", "Together these used 97 vCPU-minutes."]}}